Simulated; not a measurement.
{"formula": "NdH2I", "space_group": "R-3m", "property": "Bader charges", "method": {"name": "r²SCAN+rVV10, with Bader's analysis of the density", "program": "our DFT code", "known_error": "In our tests on ten compounds of lanthanides with 4f in the core, our DFT code's charge on the lanthanide was 0.03 to 0.08 e higher than VASP's, and no other element's differed by more."}, "notes": ["A Bader charge is not an oxidation state: in a salt it's usually smaller, and in an alloy it also counts how the atoms share the space.", "Our own script averages the atoms' charges, and gives any maximum of the density on a bond between two like atoms of a non-metal or metalloid to those atoms.", "The values leave out spin–orbit coupling.", "The remaining notes are on the crystal's structure and ground state.", "Nd is calculated as trivalent, with its 4f electrons held in the core, so their moment and levels are left out. Its PAW file is pslibrary's, regenerated with an added f projector that was set by agreement with VASP.", "The gap in r²SCAN+rVV10 is typically 20 to 30% too narrow, by our tests.", "The ground state's values with spin–orbit coupling are our DFT code's without it, plus the changes that VASP finds in r²SCAN, since our DFT code can't add it with our PAW files that hold 4f electrons in the core."], "values": {"mean_charges_e": {"Nd": 1.86, "H": -0.63, "I": -0.59}, "mean_basin_volumes_Å3": {"Nd": 18.5, "H": 8.9, "I": 41.5}}, "structure": {"cell": {"a": 3.997, "c": 33.717}, "sites": [["Nd", "6c", 0, 0, 0.1174], ["H", "6c", 0, 0, 0.1868], ["H", "6c", 0, 0, 0.4558], ["I", "6c", 0, 0, 0.2815]], "relaxed_in": "r²SCAN+rVV10", "starting_structure": "a calculated one from the Open Quantum Materials Database"}, "ground_state": {"method": "r²SCAN+rVV10", "program": "our DFT code", "energy_above_hull_meV_per_atom": 0, "magnetic_order_without_4f_moments": "none"}, "run_times": {"this_property": ["Our DFT code, r²SCAN+rVV10 single point with Bader charges (8 atoms, 338 k-points): 29 s on 4 vCPUs (Intel Xeon)."]}}